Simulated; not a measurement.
{"formula": "Ni2PdCu5", "space_group": "C2/m", "property": "plasma frequency and Fermi velocity", "method": {"name": "r²SCAN", "program": "The DFT code and BoltzTraP2 26.3.1", "known_error": "In our tests on 28 metals, its plasma frequencies missed the measured ones by 13% in the median and were mostly too high, most of all in the magnets Fe and FeSn, at 1.7 and 2.6 times the measured."}, "notes": ["BoltzTraP2 interpolated the bands from 14601 irreducible k-points. The sums over the Fermi surface are at 300 K, without spin–orbit coupling. The plasma frequency is Drude's, unscreened. All electrons are taken to have one mean free path λ, which isn't calculated. Correlations that make electrons heavier are left out.", "These are the figures of the magnetic order that is given, and can change much with that order."], "caution": "The crystal's structure or ground state is in some doubt; see the notes after the results.", "values": {"plasma_frequency_eV": 5.15, "rms_fermi_velocity_1e5_m_per_s": 4.57, "resistivity_times_mean_free_path_1e-16_ohm_m2": 9.37, "lowest_plasma_frequency_eV": 5.05, "highest_plasma_frequency_eV": 5.26, "resistivity_times_mean_free_path_along_best_axis_1e-16_ohm_m2": 9.11, "resistivity_times_mean_free_path_along_worst_axis_1e-16_ohm_m2": 9.69}, "structure": {"cell": {"a": 8.015, "b": 3.598, "c": 7.216, "beta": 116.63}, "sites": [["Ni", "4i", 0.4994, 0, 0.2587], ["Pd", "2a", 0, 0, 0], ["Cu", "2c", 0, 0, 0.5], ["Cu", "4i", 0.2466, 0, 0.8671], ["Cu", "4i", 0.2518, 0, 0.3805]], "relaxed_in": "r²SCAN", "starting_structure": "a calculated one from the Alexandria database"}, "ground_state": {"method": "r²SCAN", "program": "dft", "energy_above_hull_meV_per_atom": 74, "magnetic_order": "antiferromagnetic", "kind_of_order_is_decided_in_this_method": false}, "notes_on_the_results": {"notes": ["The plasma frequency is 5.26 eV at 12° from a, 5.13 at 12° from the normal to the ab plane and 5.05 along b, with a root mean square of 5.15. On their own k-mesh, these sums have 0.56 states per eV and atom at the Fermi level.", "The resistivity times λ is 9.11 × 10⁻¹⁶ Ω m² along b, 9.32 at 8° from c and 9.69 at 8° from the normal to the bc plane, with a harmonic mean of 9.37.", "The remaining notes are on the crystal's structure and ground state.", "The magnetic order is undecided, since the lowest states are too close to rank with confidence. Only some starts reach its moments, and DFT often gives such a metal moments that the real one lacks, so this one's may not be real."]}, "run_times": {"this_property": ["r²SCAN single point with band energies, 107 runs (16 atoms, 480 k-points, spin-polarised): from 41 s to 2.9 min (both of those: bands at 266 k-points) on 16 vCPUs, summing to 2.6 h.", "BoltzTraP2, band interpolation and Boltzmann transport, 4 runs (16 atoms): from 16 s (24 bands, 112 irreducible k-points) to 48 s (26 bands, 2,350 irreducible k-points) on 4 vCPUs (Intel Xeon), summing to 1.8 min.", "BoltzTraP2, band interpolation and Boltzmann transport, 2 runs (16 atoms, 26 bands): 2.4 min (6,918 irreducible k-points) and 11 min (14,601 irreducible k-points) on 32 vCPUs (AMD EPYC).", "Together these used 49 vCPU-hours."]}}